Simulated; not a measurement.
{"formula": "V2CoPt8", "space_group": "C2/m", "property": "plasma frequency and Fermi velocity", "method": {"name": "r²SCAN", "program": "The DFT code and BoltzTraP2 26.3.1", "known_error": "In our tests on 28 metals, its plasma frequencies missed the measured ones by 13% in the median and were mostly too high, most of all in the magnets Fe and FeSn, at 1.7 and 2.6 times the measured."}, "notes": ["BoltzTraP2 interpolated the bands from 2740 irreducible k-points. The sums over the Fermi surface are at 300 K, without spin–orbit coupling. The plasma frequency is Drude's, unscreened. All electrons are taken to have one mean free path λ, which isn't calculated. Correlations that make electrons heavier are left out.", "These are the figures of the magnetic order that is given, and can change much with that order.", "The remaining notes are on the crystal's structure and ground state.", "r²SCAN puts the magnetic metals Cr, Fe and Co too low in energy beside many of their compounds, so one that has been made can seem unstable, most of all where that element is among its competing phases.", "r²SCAN can give a metal moments that are too large, or that the real one lacks, and can choose the wrong order."], "structure": {"cell": {"a": 13.939, "b": 3.878, "c": 6.196, "beta": 105.92}, "sites": [["V", "4i", 0.2746, 0, 0.3505], ["Co", "2a", 0, 0, 0], ["Pt", "4i", 0.099, 0, 0.4556], ["Pt", "4i", 0.1804, 0, 0.9158], ["Pt", "4i", 0.3571, 0, 0.8012], ["Pt", "4i", 0.454, 0, 0.2698]], "relaxed_in": "r²SCAN", "starting_structure": "a calculated one from the Alexandria database"}, "values": {"plasma_frequency_eV": 3.12, "rms_fermi_velocity_1e5_m_per_s": 2.72, "resistivity_times_mean_free_path_1e-16_ohm_m2": 15.1, "lowest_plasma_frequency_eV": 2.71, "highest_plasma_frequency_eV": 3.51, "resistivity_times_mean_free_path_along_best_axis_1e-16_ohm_m2": 12.2, "resistivity_times_mean_free_path_along_worst_axis_1e-16_ohm_m2": 19.0, "spin_polarisation_of_current_percent": 0}, "ground_state": {"method": "r²SCAN", "program": "dft", "energy_above_hull_meV_per_atom": 61, "magnetic_order": "ferrimagnetic"}, "notes_on_the_results": {"notes": ["The plasma frequency is 3.51 eV along b, 3.09 at 15° from c and 2.71 at 15° from the normal to the bc plane, with a root mean square of 3.12.", "The resistivity times λ is 12.2 × 10⁻¹⁶ Ω m² along b, 15.6 at 15° from c and 19.0 at 15° from the normal to the bc plane, with a harmonic mean of 15.1.", "The mean plasma frequency is 2.21 eV for the majority spin and 2.20 eV for the minority spin, which add in squares. In these sums the two spins have 0.26 and 0.48 states per eV and atom, with root-mean-square velocities of 3.25 and 2.38 × 10⁵ m/s. With one relaxation time, the current's spin polarisation is 0%."]}, "run_times": {"this_property": ["r²SCAN single point with band energies, 13 runs (11 atoms, 588 k-points, spin-polarised): from 43 s (bands at 320 k-points) to 2.5 min (bands at 456 k-points) on 16 vCPUs, summing to 20 min.", "BoltzTraP2, band interpolation and Boltzmann transport, 4 runs (11 atoms): from 8 s (16 bands, 128 irreducible k-points) to 58 s (17 bands, 2,740 irreducible k-points) on 4 vCPUs (AMD EPYC), summing to 87 s.", "Together these used 5.5 vCPU-hours."]}}